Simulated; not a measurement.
{"formula": "Ca2Zn4InGe3", "space_group": "P-4m2", "property": "electric field gradients and quadrupole couplings", "method": {"name": "r²SCAN", "program": "dft", "known_error": "In our tests on 74 crystals, 83 quadrupole couplings of various elements lay typically 10% from the measured ones, and within 25% four times in five, though small ones can be far off."}, "notes": ["The gradients are for atoms at rest. Vzz is the tensor's principal value of largest size. A coupling is the size of eQVzz/h, for the isotope's tabulated quadrupole moment Q (Stone, IAEA, INDC(NDS)-0833, 2021). A site's number counts its element's sites in the structure's order.", "Spin–orbit coupling is left out, which can move the gradients at and beside In. In our tests it moved some heavy elements' by next to nothing, and Bi's in Bi₂Se₃ by over half."], "caution": "Some of these results are doubtful; see the notes after them.", "structure": {"cell": {"a": 4.263, "c": 10.92}, "sites": [["Ca", "2g", 0, 0.5, 0.2378], ["Zn", "1a", 0, 0, 0], ["Zn", "1b", 0.5, 0.5, 0], ["Zn", "2g", 0, 0.5, 0.6466], ["In", "1c", 0.5, 0.5, 0.5], ["Ge", "1d", 0, 0, 0.5], ["Ge", "2g", 0, 0.5, 0.8673]], "relaxed_in": "r²SCAN", "starting_structure": "a calculated one from the Alexandria database"}, "values": {"sites": {"Ca": {"Vzz_1e21_V_per_m2": 1.17, "asymmetry": 0.43, "isotope": "43Ca", "quadrupole_coupling_size_MHz": 1.16, "highest_NQR_line_MHz": 0.243}, "Zn1": {"Vzz_1e21_V_per_m2": -2.2, "asymmetry": 0.0, "isotope": "67Zn", "quadrupole_coupling_size_MHz": 6.48, "highest_NQR_line_MHz": 1.94}, "Zn2": {"Vzz_1e21_V_per_m2": -2.57, "asymmetry": 0.0, "isotope": "67Zn", "quadrupole_coupling_size_MHz": 7.57, "highest_NQR_line_MHz": 2.27}, "Zn3": {"Vzz_1e21_V_per_m2": -3.2, "asymmetry": 0.82, "isotope": "67Zn", "quadrupole_coupling_size_MHz": 9.44, "highest_NQR_line_MHz": 2.57}, "In": {"Vzz_1e21_V_per_m2": -14.9, "asymmetry": 0.0, "Vzz_axis": "along c", "isotope": "115In", "quadrupole_coupling_size_MHz": 278, "highest_NQR_line_MHz": 46.3}, "Ge1": {"Vzz_1e21_V_per_m2": -7.24, "asymmetry": 0.0, "isotope": "73Ge", "quadrupole_coupling_size_MHz": 34.3, "highest_NQR_line_MHz": 5.72}, "Ge2": {"Vzz_1e21_V_per_m2": 0.71, "asymmetry": 0.51, "isotope": "73Ge", "quadrupole_coupling_size_MHz": 3.36, "highest_NQR_line_MHz": 0.549}}}, "ground_state": {"method": "r²SCAN", "program": "dft", "energy_above_hull_meV_per_atom": 19, "magnetic_order": "none"}, "notes_on_the_results": {"notes": ["By Löwdin's projections, In's p orbital along the axis of Vzz holds 1.16 electrons, and the two across it 0.73 each on average. These counts move charge from anions to cations, so they compare only between sites with like neighbours, and to about 0.03 electron. In our tests such counts followed large changes of a gradient, but not always those of about 10%.", "At Ca, Zn1, Zn2, Zn3, Ge1 and Ge2, a coarser mesh of k-points may change the gradient by up to a quarter, or by 0.04 × 10²¹ V/m² where it is small.", "Where the asymmetry is near 1, Vzz's sign and axis say little."]}, "run_times": {"this_property": ["r²SCAN single point with electric field gradients, 2 runs (10 atoms): 15 s (968 k-points) and 24 s (1,960 k-points) on 16 vCPUs (AMD EPYC).", "r²SCAN single point (10 atoms, 432 k-points): 38 s on 4 vCPUs (AMD EPYC).", "Together these used 13 vCPU-minutes."]}}